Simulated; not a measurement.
{"formula": "Ge7Si9", "space_group": "P1", "property": "effective masses", "method": {"name": "r²SCAN without spin–orbit coupling or phonons, as the bare bands' conductivity masses, averaged over each edge's carriers at 300 K", "program": "The DFT code and BoltzTraP2 26.3.1", "known_error": "In our tests against HSE06 with spin–orbit coupling, r²SCAN's mean masses were 8% off for the electrons of 12 semiconductors and 13% off for the holes of nine, which were mostly too light."}, "notes": ["A carrier's mass is the harmonic mean over directions.", "The distance to the next band is the least at one k-point, among the states within 0.1 eV of the edge.", "Coordinates of k are in the reciprocal axes of the conventional cell."], "caution": "Some of these results are doubtful; see the notes after them.", "values": {"electron_mass_mₑ": 0.31, "electron_masses_by_direction_mₑ": {"at 4° from the normal to the ac plane": 0.22, "at 4° from a": 0.26, "at 2° from c": 0.79}, "electron_density_of_states_mass_mₑ": 0.58, "effective_density_of_conduction_states_at_300_K_per_cm3": 1.1e+19, "conduction_bottom_at": "zone-boundary point k = (0, 0, 0.5)", "distance_to_the_next_conduction_band_eV": 0.03, "hole_mass_mₑ": 0.3, "hole_masses_by_direction_mₑ": {"at 25° from a": 0.27, "at 11° from [101]": 0.31, "at 3° from the normal to the ac plane": 0.32}, "hole_density_of_states_mass_mₑ": 0.78, "effective_density_of_valence_states_at_300_K_per_cm3": 1.7e+19, "valence_top_at": "Γ", "distance_to_the_next_valence_band_eV": 0.0}, "structure": {"cell": {"a": 7.828, "b": 7.829, "c": 11.069, "alpha": 89.99, "beta": 90, "gamma": 90}, "sites": [["Ge", "1a", 0, 0, 0], ["Ge", "1a", 0.0006, 0.0043, 0.5034], ["Ge", "1a", 0.0023, 0.7458, 0.6272], ["Ge", "1a", 0.2457, 0.7484, 0.2486], ["Ge", "1a", 0.2487, 0.4961, 0.377], ["Ge", "1a", 0.2521, 0.0038, 0.3738], ["Ge", "1a", 0.4963, 0.2509, 0.6256], ["Ge", "1a", 0.4981, 0.0045, 0.9979], ["Ge", "1a", 0.4991, 0.7458, 0.122], ["Ge", "1a", 0.7452, 0.7487, 0.7531], ["Ge", "1a", 0.7463, 0.0005, 0.3769], ["Ge", "1a", 0.7481, 0.2548, 0.2487], ["Ge", "1a", 0.7524, 0.2514, 0.7525], ["Ge", "1a", 0.7525, 0.7451, 0.2507], ["Si", "1a", 0.0004, 0.4999, 0.9997], ["Si", "1a", 0.002, 0.2535, 0.1246], ["Si", "1a", 0.0018, 0.2542, 0.6276], ["Si", "1a", 0.2462, 0.2519, 0.7518], ["Si", "1a", 0.2485, 0.0005, 0.8713], ["Si", "1a", 0.2491, 0.4995, 0.8754], ["Si", "1a", 0.2499, 0.2517, 0.2468], ["Si", "1a", 0.2525, 0.7482, 0.7522], ["Si", "1a", 0.4959, 0.2542, 0.124], ["Si", "1a", 0.4958, 0.749, 0.6252], ["Si", "1a", 0.4977, 0.4958, 0.9977], ["Si", "1a", 0.4976, 0.9974, 0.5027], ["Si", "1a", 0.5007, 0.5025, 0.5011], ["Si", "1a", 0.749, 0.4989, 0.8796], ["Si", "1a", 0.7496, 0.001, 0.8756], ["Si", "1a", 0.7494, 0.4993, 0.3797], ["Si", "1a", 0.9974, 0.496, 0.5017], ["Si", "1a", 0.9991, 0.7463, 0.1227]], "relaxed_in": "r²SCAN", "starting_structure": "a calculated one from the Open Quantum Materials Database"}, "ground_state": {"method": "r²SCAN", "program": "dft", "energy_above_hull_meV_per_atom": 9, "magnetic_order": "none"}, "notes_on_the_results": {"notes": ["A check of the slopes at some points suggests that the interpolation makes the holes about 10% too heavy.", "The remaining notes are on the crystal's structure and ground state.", "At its size, the gap in r²SCAN is typically 20 to 40% too narrow, by our tests, and can be under half the real one."]}, "run_times": {"this_property": ["r²SCAN single point with band energies, 6 runs (32 atoms, 36 k-points): from 49 s (bands at 46 k-points) to 2.6 min (bands at 320 k-points) on 16 vCPUs (AMD EPYC), summing to 10 min.", "BoltzTraP2, band interpolation and Boltzmann transport (32 atoms, 11 bands, 651 irreducible k-points): 33 s on 4 vCPUs (AMD EPYC).", "Together these used 2.7 vCPU-hours."]}}